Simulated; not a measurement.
{"film": "amorphous In–Ga–Zn oxide (In:Ga:Zn = 10:1:1)", "defect": "an oxygen vacancy", "series": "Oxygen vacancies in amorphous In–Ga–Zn oxide (In:Ga:Zn = 10:1:1), from site to site", "method": "Plane-wave PAW DFT in our DFT code, at the one k-point (¼, ¼, ¼) and at the film's own fixed lattice. r²SCAN found the structures, with the middle of a smooth cutoff at 330 eV in the searches and then at 540 eV. HSE06, DD-PBE0 and HISS are single points at those structures, at 510 eV. DD-PBE0 has 1/ε∞ = 0.25 of exact exchange, by the film's calculated ε∞, and HISS is a double range-separated hybrid. An even number of electrons was relaxed without spin, and then tested for a lower magnetic state in r²SCAN, but in the hybrids only at saddles with a narrow gap. \"HSE06, relaxed\" is no single point, but has each structure converged again in HSE06. At each charge DFT relaxed starting structures about the site, and for a full shell that stayed there a learned potential proposed more. The lowest form at the site was taken, which needn't be the lowest in the cell. Where hops were searched, it then settled, step by step, into any lower minimum that it reaches with its electrons kept, either over less than 0.2 eV or, if that minimum is no hop away, by a way no higher than its lowest hop. Values are for the settled form unless they say otherwise. A vacancy lies at that O site of the perfect film which is left over when all O are matched to those by the least movement, so it can move while trapped electrons stay on some of the same metals. An ionised one often settles at another site, and its main level then includes that move. Annealing, which wasn't done, would let an ionised one find lower sites and the glass close up further about it, and so raise its levels. A formation energy has the Fermi level at the conduction edge, counts O from ½O₂ and H from ½H₂ at rest, and has Kumagai and Oba's correction for a charge's images. A level (q/q′) is the Fermi level at which those charges tie. Levels are counted from the same method's conduction edge in the perfect cell, with its atoms at rest, so a negative one is in the gap and a positive one in the band. That edge is at Γ, from a 2×2×2 mesh. Electrons that spread over more than a quarter of the atoms are the band's, and give no value. Atoms' shares and charges, lengths and harmonic wavenumbers are r²SCAN's. A free energy adds the ideal gas and three modes for each atom that comes or goes, and no other change in the film's vibrations or edges. To see whether the glass itself had relaxed, each full shell's form was undone, with any missing O put back in the best of up to 25 holes. A form one hop away wasn't, and may include such a gain. It's the end of one of the lowest few hops, and others may end lower. In, Ga and Zn count as bonded to O within 2.65, 2.35 and 2.5 Å, and to H within 2.45, 2.2 and 2.25. A bond to O is broken or made if it passes that by 0.15 Å on both sides. Coordinates are in Å from the O, the vacant site, the H or the middle of two H.", "film's_making": "The film is modelled by 7 cubic, periodic and stoichiometric cells of 177 atoms, with no surface and no hydrogen of their own. A learned potential cooled each from a melt, at 30 K/ps from 1,900 to 700 K, at no pressure. Most compositions were cooled more slowly, but those like this one then tend to crystallise. 1 more of this film's cells was dropped for beginning to crystallise. r²SCAN relaxed the cells to zero pressure, though a cube keeps a shear stress of about 1 GPa, and aged them: it put a vacancy (neutral, and +2) or a proton at each O, or a hydride beside each metal atom, relaxed, undid that and relaxed again, and kept any form that was over 0.04 eV lower with no O–O or metal–metal bond. A wider search can still find lower ones. A sputtered or ALD film isn't made so, and its structure may differ.", "known_errors": "At 34 sites r²SCAN's search was repeated with twice the effort and another seed. Of their 60 forms, 49 kept their energy within 0.05 eV. Seven came out lower, by up to 0.4 eV (about 30% of r²SCAN's gap), and four higher, by up to 0.75. Forms in five compositions were relaxed again in cells eight times as large, in r²SCAN at the lower cutoff and with no new search. Some bare vacancies then gave their electrons to the band, and fell by 0.4 to 1.5 eV (30% of r²SCAN's gap or more), so the small cell can hold forms that a film wouldn't. They were all three neutral ones whose filled level lay within 0.3 eV of the conduction edge, three of 13 from there to 0.7, and seven of nine at +1 within 0.6, but none of 13 deeper forms. With electrons kept at the defect, 39 levels moved by 0.05 eV (root mean square; 4% of that gap), and 81 formation energies by 0.06, but 20 others, in which more than five atoms move over 0.5 Å, by 0.18 (15%). At the same structures, 16 r²SCAN levels differed in VASP by 0.04 eV, and 40 formation energies by 0.07 (root mean squares; 3 and 5% of the gap). From each method's conduction edge, 29 levels lay on average 0.57 eV higher in r²SCAN than in the RPA with G₀W₀'s edge, and 0.40 higher in HSE06 (19 and 14% of G₀W₀'s gap). DD-PBE0's and HISS's differed from the RPA's by 2 and 5% of it (root mean squares), though their gaps are 17% wider. Where the ionised vacancy barely stays at its site, how far it settles depends on the search. ", "lab_check": "We found no measured thermodynamic level or formation energy of this defect in an amorphous film, so those and their trends with composition are unchecked. In crystalline ZnO, each method makes the vacancy deep, with no stable +1 charge, as is observed. Its filled level's depth there was 32% (1.0 eV) less than its absorption peak's energy in HSE06, which misses our bar of 0.8 eV, and 9 to 11% less in DD-PBE0 and HISS. With no bar set, 53 neutral vacancies' filled levels in amorphous InGaZnO₄ were compared with the mean optical depths of states in two sorts of transistor, which were put down to vacancies only by comparison with DFT. On average HSE06's were 17 and 31% too shallow, DD-PBE0's 36 and 13% too deep, and HISS's within 15%. HSE06's gap of amorphous InGaZnO₄ is 21% under measured ones, and DD-PBE0's and HISS's are 8 to 9% over.", "cell": {"atoms": "In60 Ga6 Zn6 O105", "side_Å": 13.31, "film's_density_g/cm³": 6.57}, "site": "cell 6, site 79 (In4), an O that was chosen at random, apart from its cell's others, but its defect then led to a lower form of the cell, in which it needn't be a typical one", "that_O_in_the_perfect_film": {"its_metals_(and_how_many_O_each_has)": "In at 2.09 Å (5 O), In at 2.15 Å (6 O), In at 2.26 Å (5 O), In at 2.42 Å (6 O)", "Bader_charge_e": -1.26, "electron's_potential_energy_over_the_mean_at_O_eV": -0.08, "atoms_within_3.5_Å_xyz": "O 0.00 0.00 0.00; In -0.87 -0.75 -1.75; In 2.10 0.41 0.16; In -0.81 2.10 -0.19; In -0.43 -0.30 2.36; O -0.86 1.75 1.85; O 1.74 -0.33 2.26; O 1.20 2.53 -0.76; O -1.36 1.45 -2.16; O 2.33 -1.85 -0.50; O -2.66 -1.43 -0.85; O -2.64 -0.45 2.15; O -0.05 -3.47 0.29"}, "cell's_gap_eV": {"r²SCAN": 1.02, "HSE06": 2.03, "DD-PBE0": 2.72, "HISS": 2.98, "HSE06, relaxed": 2.08}, "calculated_static_permittivity_in_the_correction": 14.6, "charges": [{"charge": "+2", "starting_structures": "26, of which 4 went to another place or bonding", "has_settled_at_another_O_site": {"its_metals_(and_how_many_O_each_has)": "Ga at 1.87 Å (5 O), In at 2.14 Å (6 O), In at 2.16 Å (7 O)", "Bader_charge_e": -1.29, "electron's_potential_energy_over_the_mean_at_O_eV": 0.48}, "from_the_chosen_site_Å": 4.47, "film's_change": {"furthest_move": "O by 3.10 Å", "move_over_0.5_Å": "9 O, 6 In, 1 Ga and 1 Zn", "bonds_broken": "12 In–O and 2 Ga–O", "bonds_made": "11 In–O, 2 Ga–O and 1 Zn–O"}, "atoms_within_3.5_Å_xyz": "Ga 1.34 0.12 0.01; O 0.30 0.06 1.53; O 0.16 0.94 -1.43; In -1.87 0.17 -1.47; In -1.08 -1.51 1.71; O -2.44 -0.27 0.61; O 1.99 -1.29 -1.03; O -0.84 -2.77 -0.14; Zn 0.54 -2.37 -1.64; O 2.64 1.44 -0.35; O -0.59 -1.30 -2.76; O 2.88 -0.54 1.41; In 1.25 2.84 -1.05", "of_which_the_images'_correction_in_r²SCAN_eV": 0.19}, {"charge": "+1", "starting_structures": "4, of which 2 gave electrons to the conduction band", "trapped_electrons": {"of_the_highest_filled_level": "In with 4 O has 17% (and gains 0.30 e), In with 5 O has 6% (and gains 0.14 e)", "closest_of_those_metals": "In–In at 3.90 Å, against 3.72 in the perfect film"}, "film's_change": {"furthest_move": "O by 0.88 Å", "move_over_0.5_Å": "2 O and 1 Zn", "bonds_made": "1 In–O and 1 Zn–O"}, "trapped_electrons'_Kohn–Sham_level_eV": {"r²SCAN": -0.01, "HSE06": -0.27, "DD-PBE0": -0.86, "HISS": -0.58, "HSE06, relaxed": -0.49}, "of_which_the_images'_correction_in_r²SCAN_eV": 0.11}, {"charge": "0", "starting_structures": "35, of which 4 gave electrons to the conduction band", "trapped_electrons": {"of_the_highest_filled_level": "In with 3 O has 26% (and gains 0.80 e), In with 5 O has 10% (and gains 0.28 e)", "closest_of_those_metals": "In–In at 3.20 Å, against 3.72 in the perfect film"}, "film's_change": {"furthest_move": "O by 0.51 Å", "move_over_0.5_Å": "1 O", "bonds_broken": "1 In–O", "bonds_made": "2 In–O"}, "atoms_within_3.5_Å_xyz": "In -0.51 -0.83 -1.54; In 1.96 0.44 0.05; O -0.69 1.60 1.68; In -1.01 2.19 -0.28; In -0.44 -0.33 2.64; O 1.64 -0.37 2.18; O 1.09 2.46 -0.78; O -2.50 -1.40 -0.86; O 2.50 -2.03 -0.47; O -1.41 1.89 -2.37; O -0.01 -3.43 0.31; O -2.62 -0.45 2.22", "trapped_electrons'_Kohn–Sham_level_eV": {"r²SCAN": -0.59, "HSE06": -1.1, "DD-PBE0": -1.75, "HISS": -1.61, "HSE06, relaxed": -1.1}}], "notes": ["Adding this defect and undoing it lowered the cell by 0.22 eV in r²SCAN, so the search began again from the lower cell, in which the chosen O may have moved, and all values are counted from that.", "At charge +1, in r²SCAN, HSE06, HISS and relaxed HSE06, the highest filled level lies over the conduction edge or within 0.6 eV of it, so in a larger cell the band may take its electrons."], "note_on_the_runs": "A run of rough relaxations has up to four, with the time of all and the steps of the longest.", "run_times": ["rough r²SCAN relaxations of a search, in our DFT code, 50 runs (176 to 177 atoms): 35 to 702 s each on 8 vCPUs (AMD EPYC, Intel Xeon).", "relaxations with a learned potential, and not DFT, 4 runs (176 atoms): 7 to 9 s each on one shared H100.", "r²SCAN relaxation and single point, in our DFT code, 7 runs (176 to 177 atoms): 211 to 631 s each on 8 vCPUs (AMD EPYC, AMD EPYC 9755, Intel Xeon).", "rough r²SCAN relaxations of a search, in our DFT code, 25 runs (176 to 177 atoms): 152 to 2,925 s each on 4 vCPUs (AMD EPYC, Intel Xeon).", "single points in HSE06, DD-PBE0, HISS, with the search for lower states, in our DFT code, 5 runs (176 to 177 atoms): 45 to 126 s each on one H100.", "HSE06 relaxation and single point, in our DFT code, 5 runs (176 to 177 atoms): 23 to 52 s each on one H100.", "the molecule O₂ in each method, in our DFT code (2 atoms): 82 s on one H200.", "r²SCAN force constants by finite differences, in our DFT code (177 atoms): 506 s on 8 vCPUs (AMD EPYC).", "single points in r²SCAN, HSE06, DD-PBE0, HISS, with the search for lower states, in our DFT code (177 atoms): 163 s on one H100.", "single points in HSE06, with the search for lower states, in our DFT code (177 atoms): 55 s on one H100.", "r²SCAN relaxation and single point, in our DFT code (177 atoms): 12 s on one H200."]}